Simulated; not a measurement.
{"formula": "MgCrO4", "space_group": "Cmcm", "property": "phonon spectrum", "method": {"name": "harmonic phonons by finite displacements in r²SCAN", "program": "The DFT code for the forces and phonopy 4.13 for the interpolation, with our own scripts for the force constants and sums", "known_error": "In our tests of r²SCAN on insulators without moments, the highest optical frequency at Γ, without any longitudinal shift, was typically 1.3% from the measured one (91 crystals) and the entropy at 298 K 1.2% (62), with nine in ten within about 6 and 4%, but one soft polar mode was 30% too low."}, "notes": ["The force constants are from frozen waves at 8 distinct wavevectors, on a superlattice that is at least 10 Å across.", "The LO–TO splitting is from Born charges and ε∞ found by perturbation theory with r²SCAN.", "The optical frequencies at Γ are without the shift of the longitudinal modes.", "The sums over the modes are given whether or not the crystal survives to each temperature, and leave out anharmonicity and thermal expansion.", "An instability between the calculated wavevectors could be missed, as could a weak one to a uniform strain.", "The Debye temperature is that of a Debye spectrum with the same mean frequency, and can lie far from the usual one, which rests on the sound waves.", "The dispersion's lines are in the reciprocal axes of the conventional cell, and run from Γ up to the wave that doubles the primitive cell. A point with * is interpolated, which is least sure for the lowest branches, and can make a real mode imaginary. At ζ = 0 the longitudinal modes have their shift for that direction.", "Wavevectors q are in the reciprocal axes of the conventional cell. After ≡ comes the shortest equivalent one.", "The remaining notes are on the crystal's structure and ground state.", "In a chromate or an alkali metal's vanadate, the gap in r²SCAN can be too wide, as four were by 15 to 23% in our tests."], "values": {"has_imaginary_modes": false, "highest_frequency_cm-1": 1053, "optical_frequencies_at_gamma_cm-1": [134, 156, 175, 175, 176, 181, 209, 243, 250, 250, 301, 301, 313, 360, 383, 388, 388, 398, 414, 416, 419, 419, 429, 442, 446, 820, 844, 870, 872, 976, 985, 999, 1015], "highest_longitudinal_frequency_at_gamma_cm-1": 1053, "frequencies_at_zone_boundary_cm-1": {"q = (0, 0, 1/2)": [97, 97, 108, 108, 111, 111, 175, 175, 230, 230, 240, 240, 288, 288, 292, 292, 381, 381, 389, 389, 399, 399, 418, 418, 422, 422, 466, 466, 832, 832, 870, 870, 987, 987, 1039, 1039], "q = (1/2, 1/2, 0)": [97, 117, 120, 135, 151, 164, 180, 198, 228, 245, 257, 260, 264, 272, 283, 310, 351, 355, 361, 384, 387, 409, 409, 419, 424, 444, 465, 472, 844, 854, 891, 929, 994, 995, 996, 1017], "q = (1, 0, 0) ≡ (0, 1, 0)": [102, 109, 132, 139, 140, 182, 190, 191, 192, 208, 215, 231, 243, 282, 292, 300, 358, 367, 373, 381, 383, 393, 404, 435, 443, 447, 452, 486, 835, 859, 897, 903, 985, 1003, 1008, 1038], "q = (1, 0, 1/2) ≡ (0, 1, 1/2)": [106, 106, 127, 127, 188, 188, 192, 192, 200, 200, 222, 222, 280, 280, 285, 285, 339, 339, 379, 379, 406, 406, 418, 418, 426, 426, 475, 475, 846, 846, 897, 897, 1004, 1004, 1017, 1017], "q = (1/2, 1/2, 1/2)": [111, 111, 125, 125, 184, 184, 194, 194, 225, 225, 261, 261, 265, 265, 310, 310, 332, 332, 370, 370, 405, 405, 417, 417, 429, 429, 459, 459, 847, 847, 908, 908, 989, 989, 1017, 1017]}, "dispersion_cm-1": {"(ζ, 0, 0)": {"ζ = 0": [0, 0, 0, 134, 156, 175, 176, 179, 181, 209, 243, 250, 250, 301, 313, 360, 383, 387, 388, 398, 414, 414, 416, 419, 419, 429, 442, 446, 820, 870, 872, 962, 976, 985, 999, 1015], "ζ = 1/2*": [110, 114, 117, 150, 166, 172, 174, 182, 207, 242, 244, 265, 281, 283, 296, 314, 329, 358, 364, 378, 393, 403, 424, 430, 431, 432, 446, 464, 842, 859, 891, 943, 990, 995, 1000, 1011], "ζ = 1": [102, 109, 132, 139, 140, 182, 190, 191, 192, 208, 215, 231, 243, 282, 292, 300, 358, 367, 373, 381, 383, 393, 404, 435, 443, 447, 452, 486, 835, 859, 897, 903, 985, 1003, 1008, 1038]}, "(0, ζ, 0)": {"ζ = 0": [0, 0, 0, 134, 156, 175, 175, 176, 181, 209, 243, 250, 250, 301, 301, 360, 365, 383, 388, 388, 398, 414, 416, 419, 419, 442, 446, 475, 820, 844, 872, 900, 976, 985, 1015, 1053], "ζ = 1/2*": [68, 68, 118, 131, 156, 173, 193, 193, 194, 200, 200, 209, 273, 301, 308, 325, 347, 374, 378, 386, 399, 405, 406, 416, 434, 441, 464, 472, 828, 851, 889, 900, 981, 995, 1010, 1047], "ζ = 1": [102, 109, 132, 139, 140, 182, 190, 191, 192, 208, 215, 231, 243, 282, 292, 300, 358, 367, 373, 381, 383, 393, 404, 435, 443, 447, 452, 486, 835, 859, 897, 903, 985, 1003, 1008, 1038]}, "(0, 0, ζ)": {"ζ = 0": [0, 0, 0, 134, 164, 175, 175, 176, 181, 209, 243, 250, 256, 301, 301, 313, 383, 388, 388, 394, 398, 414, 416, 419, 419, 429, 442, 469, 820, 844, 870, 872, 985, 999, 1015, 1052], "ζ = 1/4*": [43, 54, 71, 128, 142, 154, 175, 177, 199, 217, 240, 266, 267, 281, 298, 309, 380, 384, 392, 399, 399, 404, 407, 420, 422, 426, 455, 469, 824, 841, 870, 871, 986, 993, 1026, 1048], "ζ = 1/2": [97, 97, 108, 108, 111, 111, 175, 175, 230, 230, 240, 240, 288, 288, 292, 292, 381, 381, 389, 389, 399, 399, 418, 418, 422, 422, 466, 466, 832, 832, 870, 870, 987, 987, 1039, 1039]}}, "density_of_states": {"bin_width_cm-1": 100, "percent_of_modes": [3, 19, 18, 19, 19, 0, 0, 0, 9, 8, 6]}, "mean_frequency_cm-1": 434, "mean_frequency_by_element_cm-1": {"Mg": 295, "Cr": 456, "O": 463}, "debye_temperature_of_the_mean_frequency_K": 832, "widest_gap_cm-1": 333, "branch_groups": [{"branches": 28, "range_cm-1": [0, 487], "kinetic_energy_percent": {"O": 64, "Mg": 21, "Cr": 15}}, {"branches": 4, "range_cm-1": [820, 962], "kinetic_energy_percent": {"O": 77, "Cr": 23}}, {"branches": 4, "range_cm-1": [976, 1053], "kinetic_energy_percent": {"O": 74, "Cr": 26}}], "zero_point_energy_meV_per_atom": 80.7, "vibrational_free_energy_meV_per_atom": {"50 K": 81, "100 K": 80, "200 K": 72, "298 K": 58, "600 K": -19, "1000 K": -174}, "vibrational_entropy_J_per_K_mol_atoms": {"50 K": 0.7, "100 K": 3.6, "200 K": 10.7, "298 K": 16.9, "600 K": 31.0, "1000 K": 42.8}, "isochoric_heat_capacity_J_per_K_mol_atoms": {"50 K": 2.0, "100 K": 6.8, "200 K": 13.8, "298 K": 17.5, "600 K": 22.2, "1000 K": 23.8}, "isochoric_specific_heat_at_298_K_J_per_g_K": 0.75, "mean_on_site_force_constant_N_per_m": {"Mg": 139, "Cr": 1018, "O": 285}, "rms_displacement_along_one_axis_at_298_K_Å": {"Mg": 0.084, "Cr": 0.071, "O": 0.094}, "rms_displacement_along_one_axis_at_0_K_Å": {"Mg": 0.053, "Cr": 0.038, "O": 0.059}, "rms_displacement_by_axis_at_298_K_Å": {"Mg": {"a": 0.085, "b": 0.087, "c": 0.079}, "Cr": {"a": 0.064, "b": 0.071, "c": 0.078}, "O": {"a": 0.091, "b": 0.095, "c": 0.096}}}, "structure": {"cell": {"a": 5.485, "b": 8.314, "c": 6.345}, "sites": [["Mg", "4a", 0, 0, 0], ["Cr", "4c", 0, 0.3587, 0.25], ["O", "8f", 0, 0.2467, 0.0438], ["O", "8g", 0.2479, 0.973, 0.25]], "relaxed_in": "r²SCAN", "starting_structure": "a calculated one from the Materials Project"}, "ground_state": {"method": "r²SCAN", "program": "dft", "energy_above_hull_meV_per_atom": 0, "magnetic_order": "none"}, "notes_on_the_results": {"notes": ["The zone's boundary is listed only where a wave doubles the cell. The softest mode there has 47% of its kinetic energy on O, 36% on Cr and 18% on Mg, and moves the atoms mostly along b."]}, "run_times": {"this_property": ["r²SCAN single point, 15 runs (12 atoms, 128 k-points): 9 to 26 s each on 4 vCPUs (AMD EPYC), summing to 4.9 min.", "r²SCAN single point, 60 runs: from 11 s (24 atoms, 64 k-points) to 34 s (48 atoms, 32 k-points) on 16 vCPUs (AMD EPYC), summing to 20 min.", "r²SCAN DFPT permittivity and Born charges with their ground state (12 atoms, 128 k-points, further k-points of its own for the field's response): 18 s on 4 vCPUs (Intel Xeon Platinum 8375C).", "phonopy, phonon spectrum and thermal properties from given force constants (12 atoms): 3 s on 4 vCPUs (AMD EPYC).", "phonopy, phonon density of states from given force constants (12 atoms): 2 s on 4 vCPUs (AMD EPYC).", "phonopy, phonon dispersion from given force constants (12 atoms): 1 s on 4 vCPUs (AMD EPYC).", "Together these used 5.6 vCPU-hours."]}}